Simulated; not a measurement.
{"formula": "KGdNiO3", "space_group": "Cmcm", "property": "relaxed structure and formation energy", "method": {"name": "r²SCAN+U (U = 2.4 eV on Ni)", "program": "dft", "known_error": "On oxides and halides with a U in our tests, it missed measured formation enthalpies by 0.03 eV per atom and volumes by 1% on average. Its competing phases and elements may have used any of our builds. Put on one zero, their energies agreed within 0.13 meV per atom in nine of ten, but about one magnetic run in fifty ended in another state."}, "notes": ["A learned potential took the relaxation's first steps, and DFT finished it. No distortion of lower symmetry was looked for, except any that an order of spins or orbitals brings, so the crystal may be unstable against one.", "The hull is built from a list of measured and predicted phases of these elements, in the same method. Most of those were relaxed by a learned potential and then loosely by DFT, which in a few left the potential's cell as it was.", "The energies of the metals with a U, and of O₂, F₂ and Cl₂, each have a shift that is fitted to measured formation enthalpies.", "A label such as O1 counts that element's sites, in the structure's order.", "The formation energy is relative to bcc K, ferromagnetic hcp Gd, Ni's fitted energy and O₂'s fitted energy.", "Our list of phases has no other structure of this formula, so none was compared.", "Its gap is called direct or indirect in the zone of the magnetic cell, which is twice as large as the crystal's primitive cell and folds its bands.", "In our tests on oxides, the gap in r²SCAN with a U missed measured ones by 0.5 eV on average, and was about as often too wide as too narrow.", "r²SCAN+U can choose the wrong magnetic order, or give one to a crystal that really has none."], "caution": "Some of these results are doubtful; see the notes after them.", "values": {"formation_energy_eV_per_atom": -2.213, "energy_above_hull_meV_per_atom": 192, "band_gap_eV": 2.33, "gap_is_direct": true, "least_direct_gap_eV": 2.33, "density_g_per_cm3": 5.07, "volume_Å3_per_atom": 16.55, "magnetic_order": "antiferromagnetic", "kind_of_order_is_decided_in_this_method": true, "net_moment_μB_per_formula_unit": 0.0, "dimensions_of_bonding": 3, "is_polar": false, "nearest_neighbours_Å": {"Ni–O": 1.91, "Gd–O": 2.3, "K–O": 2.84}, "neighbours": {"K": "8 O (2 at 2.84, 2 at 3.17 and 4 at 3.22 Å) [1 more O at 3.83 Å]", "Gd": "6 O (4 at 2.30 and 2 at 2.37 Å) [GdO₆ octahedron, angles 80 to 100°]", "Ni": "4 O (2 at 1.91 and 2 at 2.07 Å) [NiO₄, with angles of 101, 116 and 136°]", "O1": "2 Ni at 2.07 Å (116° apart), 2 Gd at 2.37 Å and 2 K at 2.84 Å", "O2": "1 Ni at 1.91 Å, 2 Gd at 2.30 Å and 3 K (1 at 3.17 and 2 at 3.22 Å)"}, "shortest_distances_of_other_pairs_Å": {"Gd–Ni": 3.0, "K–Ni": 3.25, "K–K": 3.51, "Gd–Gd": 3.51, "Ni–Ni": 3.51, "K–Gd": 3.95}, "lowest_mixture_of_other_formulas": [{"formula": "KGdO2", "space_group": "R-3m", "share_of_atoms": 0.667, "formation_energy_eV_per_atom": -2.991, "structure_is_from": "the Materials Project"}, {"formula": "NiO", "space_group": "Fm-3m", "share_of_atoms": 0.333, "formation_energy_eV_per_atom": -1.234, "structure_is_from": "the Materials Project"}], "energy_above_that_mixture_meV_per_atom": 192}, "structure": {"cell": {"a": 3.515, "b": 12.112, "c": 9.333}, "sites": [["K", "4c", 0, 0.281, 0.25], ["Gd", "4a", 0, 0, 0], ["Ni", "4c", 0, 0.5551, 0.25], ["O", "4c", 0, 0.9649, 0.25], ["O", "8f", 0, 0.3865, 0.5603]], "relaxed_in": "r²SCAN+U (U = 2.4 eV on Ni)", "before_relaxation": {"source": "a calculated one from the Open Quantum Materials Database", "space_group": "Cmcm", "cell": {"a": 3.58, "b": 11.521, "c": 9.217}, "sites": [["K", "4c", 0, 0.2705, 0.25], ["Gd", "4a", 0, 0, 0], ["Ni", "4c", 0, 0.5493, 0.25], ["O", "4c", 0, 0.9662, 0.25], ["O", "8f", 0, 0.3836, 0.5632]]}}, "notes_on_the_results": {"notes": ["Through its 6 O, Gd shares edges with 2 Gd and 4 Ni, and corners with 2 Gd (Gd–O–Gd 159°). Through its 4 O, Ni shares edges with 4 Gd, and corners with 2 Ni (Ni–O–Ni 116°). That count leaves out K.", "In rougher runs, whose k-points may differ, another magnetic order lies only 0.3 meV per Gd or Ni atom above the one that is given, and has a gap in r²SCAN+U that is about 0.6 eV narrower.", "Occupations of the d shells' natural orbitals, out of 1 for each spin, with U = 2.4 eV on Ni: Ni, majority 1.00, 0.99 × 3, 0.98 and minority 0.99 × 2, 0.98, 0.22, 0.12.", "The electrons with a U may settle in several states, and this is the lowest that a search found in this cell."]}, "run_times": {"relaxation_and_ground_state": ["The learned potential PET-OMat, first guess at the structure, which DFT may not use (12 atoms): 9 s on 4 vCPUs (AMD EPYC).", "r²SCAN+U single point, 21 runs (spin-polarised): from 9 s (12 atoms, 48 k-points, light settings) to 68 s (12 atoms, 81 k-points) on 4 vCPUs (AMD EPYC), summing to 8.0 min.", "r²SCAN+U single point (24 atoms, 96 k-points, spin-polarised): 26 s on 16 vCPUs (AMD EPYC).", "r²SCAN+U search for the lowest filling of the orbitals, 2 runs (spin-polarised, light settings): 25 s (24 atoms, 8 k-points) and 49 s (12 atoms, 12 k-points) on 4 vCPUs (AMD EPYC).", "r²SCAN+U relaxation, 2 runs (spin-polarised): 13 s (12 atoms, 81 k-points, 6 steps) and 19 s (24 atoms, 24 k-points, 5 steps) on 16 vCPUs (AMD EPYC).", "r²SCAN+U single point with band energies, 2 runs (24 atoms, 96 k-points, spin-polarised): 27 s (bands at 29 k-points) and 51 s (bands at 86 k-points) on 16 vCPUs (AMD EPYC).", "Together these used 74 vCPU-minutes."]}}